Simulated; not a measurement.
{"formula": "Li7PuO6", "space_group": "R3", "property": "band gap", "method": {"name": "HSE06, without phonons or spin–orbit coupling", "program": "dft", "known_error": "We have no test on such magnets, and in our tests on four magnetic dioxides of actinides HSE06 missed the measured gap by 0.3 eV on average."}, "notes": ["The least direct gap is taken within one spin.", "HSE06's band edges were sought on its k-mesh, at points where the ground state's bands lie at or near their edges, and where its own levels pointed to a narrower gap. So a place that symmetry doesn't fix is usually taken from those bands, and is only rough.", "Spin–orbit coupling, which is left out, splits a partly filled f shell, and may change this gap markedly.", "Coordinates of k are in the reciprocal axes of the conventional cell.", "The remaining notes are on the crystal's structure and ground state.", "A partly filled 5f shell has several states in r²SCAN, and a calculation can end in one that is up to 0.1 eV per atom above the lowest, with another gap and another ranking of the magnetic orders.", "r²SCAN puts the filled 5f levels of plutonium too high and the empty ones too low, so the real gap may be much wider than r²SCAN's, as it was by 1.5 to 2 eV in our tests of three dioxides.", "r²SCAN can choose the wrong magnetic order, or give one to a crystal that really has none."], "caution": "The crystal's structure or ground state is in some doubt; see the notes after the results.", "values": {"band_gap_eV": 3.06, "gap_type": "indirect, but nearly direct", "valence_top_at": "near k = (0.2, −0.11, 0.33)", "conduction_bottom_at": "zone-boundary point k = (0.5, 0, 0.5)", "least_direct_gap_eV": 3.07, "least_direct_gap_at": "zone-boundary point k = (0.5, 0, 0.5)", "band_gap_with_spin_orbit_eV": null}, "structure": {"cell": {"a": 5.618, "c": 15.387}, "sites": [["Li", "3a", 0, 0, 0], ["Li", "9b", 0.0039, 0.6171, 0.4715], ["Li", "9b", 0.0128, 0.2869, 0.5665], ["Pu", "3a", 0, 0, 0.3538], ["O", "9b", 0.0427, 0.3649, 0.1062], ["O", "9b", 0.0452, 0.7033, 0.9347]], "relaxed_in": "r²SCAN", "starting_structure": "a calculated one from the Open Quantum Materials Database"}, "ground_state": {"method": "r²SCAN", "program": "dft", "energy_above_hull_meV_per_atom": 28, "band_gap_eV": 1.3, "band_gap_with_spin_orbit_eV": 1.31, "magnetic_order": "ferromagnetic", "kind_of_order_is_decided_in_this_method": false}, "notes_on_the_results": {"notes": ["Both edges belong to the majority spin.", "HSE06 with spin–orbit coupling isn't set up here for magnets. The change that the coupling makes in r²SCAN would leave a gap of 3.07 eV, but what it does to this partly filled shell there needn't hold in HSE06.", "The remaining notes are on the crystal's structure and ground state.", "The ground state's moments on plutonium are the spins alone, without the orbital moments that spin–orbit coupling brings. The real moments on plutonium, and their order, may be quite different, or they may vanish.", "The magnetic order is undecided, since the lowest states are too close to rank with confidence."]}, "run_times": {"this_property": ["HSE06 single point with band energies, 2 runs (14 atoms, 60 k-points, bands at 7 k-points, spin-polarised): 14 to 21 min each on 16 vCPUs.", "PBEsol+U single point, 2 runs (14 atoms, 3×3×3 k-mesh, spin-polarised): 15 to 48 s each on 4 vCPUs (AMD EPYC).", "PBEsol+U search for the lowest filling of the orbitals (14 atoms, 3×3×3 k-mesh, spin-polarised, light settings): 41 s on 4 vCPUs (AMD EPYC).", "HSE06 single point with band energies, with its SCF unconverged (14 atoms, 60 k-points, bands at 7 k-points, spin-polarised): 54 s on 16 vCPUs (AMD EPYC).", "Together these used 9.6 vCPU-hours."]}}